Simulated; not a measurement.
{"formula": "Mg4NiAu2", "space_group": "R-3m", "property": "orbital make-up of the electronic states", "method": {"name": "r²SCAN, with Löwdin's projections of the states", "program": "our DFT code", "known_error": "In our tests on 61 crystals, our DFT code and VASP agreed within 0.05 eV on a centre and 1 point on a share nine times in ten, but another choice of orbitals often changes a share by 10 to 60% of itself, and typically moves a centre by 0.1 eV, or by 0.3 for an early metal's d and 0.7 for a metal's p."}, "notes": ["Our DFT code projects the states on free atoms' orbitals, made orthogonal by Löwdin's method, and our own script averages over energy, so counts and shares are approximate.", "A shell's centre is the mean energy of the middle 80% of its filled states, over all its element's atoms, and its marks are the means around their 10% and 90% points. Its count includes its share of the bonds, so a formally empty shell has one too.", "Energies are from the Fermi level, and states are counted down to −12 eV. A shell may have gaps between its marks, so its centre is a mean and needn't be a level. Weight in a distant band can pull a mark far out, and the centre too.", "Densities of states are of both spins, and are converged to about 5%, except beside narrow peaks and in dips. Those at the Fermi level are averaged over about 0.1 eV, so beside a steep edge they take in its tail.", "These states are calculated without spin–orbit coupling, which would split Au 5d."], "caution": "Some of these results are doubtful; see the notes after them.", "values": {"filled_shells": {"Ni 3d": {"electrons_per_atom": 9.1, "centre_eV": -1.31, "lower_mark_eV": -2.0, "upper_mark_eV": -0.8}, "Au 5d": {"electrons_per_atom": 9.8, "centre_eV": -5.2, "lower_mark_eV": -5.7, "upper_mark_eV": -4.7}}, "states_at_the_fermi_level_per_eV_per_atom": 0.35, "mean_states_per_eV_per_atom_in_ranges_from_the_fermi_level": {"−1.5 to 0 eV": 0.95, "−0.3 to 0 eV": 0.39, "0 to 0.3 eV": 0.29, "0 to 1.5 eV": 0.29}, "shares_at_the_fermi_level_percent": {"Ni 3d": 16, "Au 5d": 3, "the rest": 82}, "states_at_the_fermi_level_per_eV_per_atom_of_its_element": {"Ni 3d": 0.38, "Au 5d": 0.031}}, "structure": {"cell": {"a": 4.473, "c": 21.796}, "sites": [["Mg", "6c", 0, 0, 0.1262], ["Mg", "6c", 0, 0, 0.3767], ["Ni", "3a", 0, 0, 0], ["Au", "6c", 0, 0, 0.2533]], "relaxed_in": "r²SCAN", "starting_structure": "a calculated one from the Alexandria database"}, "ground_state": {"method": "r²SCAN", "program": "our DFT code", "energy_above_hull_meV_per_atom": 31, "magnetic_order": "none"}, "notes_on_the_results": {"notes": ["Within 1.5 eV of the Fermi level the density of states, per eV and atom and averaged over about 0.1 eV, is highest (2.50) at −1.20 eV. It stays above half of that from −1.58 to −1.07 eV, which reaches beyond those 1.5 eV. Within 1.5 eV of the Fermi level it is lowest (0.27) at +0.55 eV.", "The rest of the states lies in shells that aren't named, such as most elements' outer s, or in no orbital, as between the atoms. At the Fermi level it is so large that the named shells are a poor description. Most metals' empty p shells aren't projected on, so their neighbours' counts and shares take in part of that weight."]}, "run_times": {"this_property": ["Our DFT code, r²SCAN single point with density of states (7 atoms, 9×9×9 k-mesh, 17×17×17 k-mesh for the density of states): 18 s on 16 vCPUs (AMD EPYC)."]}}